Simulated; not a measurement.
{"material": "amorphous Dy₀.₉Al₀.₁O₀.₉₁N₀.₃₉ on GaN", "family": "amorphous insulators on GaN and silicon carbide", "design": {"channel": "GaN", "host": "Dy", "guest": "Al", "share": 0.1, "nitrogen": 0.3}, "what": "one cell of amorphous Dy₀.₉Al₀.₁O₀.₉₁N₀.₃₉", "formula": "Al4Dy39N17O39", "method": "Quenched from the melt with the learned potential PET-MAD, which also gave the vibrations, and relaxed with its cell in r²SCAN (our DFT code). The gap with vibrations is from one snapshot, so its difference from the gap at rest is noisy. A gap is at Γ. It passes over one filled level for every 20 anions, and up to as many empty ones that are spread over fewer than ten atoms. The optical permittivity is from r²SCAN in VASP.", "check_against_measurements": {"summary": "Barriers for holes were compared with 18 photoemission values from three groups, mostly of simple oxides on GaN. A change of insulator within one group's values was 0.63 eV off, against 1.03 eV for predicting no change, but among the metal oxides alone it was hardly better than predicting no change. Barriers for electrons failed the same check (1.6 eV off, no better than no change), and oxynitrides, the interface's own dipole and the other properties are unchecked.", "properties": {"barrier for holes": {"bar": "missed, with an error in a change of 0.63 eV, where 0.5 was allowed and predicting no change gives 1.03", "least_change_taken_as_resolved": "0.65 eV"}}, "failed": {"barrier for electrons": "an error in a change of 1.63 eV, against a bar of 0.50 and 1.60 for predicting no change"}}, "known_limit": "Against 12 measured cases on GaN and SiC, ten of this method's conduction edges were within about 0.8 eV, as often high as low. MgO's was about 3 eV too low, and that of an oxide of Al and Ti 1.5 eV too high. So a change in the barrier for electrons between insulators was no better than predicting none. Where our DFT code holds a lanthanide's 4f shell in the core, it uses pslibrary's PAW files with an added f projector. That projector was set by agreement with VASP, so a repeat in VASP isn't wholly independent.", "caveats": ["The learned potential treated Dy as Y. DFT has Dy with its 4f shell in the core, so the edges leave out any 4f levels.", "By our own rule, a cell is partly crystallised if its cations' strongest Bragg peak is over half a perfect crystal's. Glassy ones have 0.15 to 0.4 of it, and some lie between.", "The hybrid's gaps of these glasses can miss those of real films by about 2 eV either way. Silica's is 9.9 eV against a measured 8.9 (Afanas'ev and Stesmans, 2000), and MgO's barriers on GaN are 2.3 eV for holes and 0.1 for electrons, against a measured 1.2 and 2.8 (Supardan and colleagues, 2019)."], "quench_ps": 13.8, "partly_crystallised": false, "density_g_cm3": 8.068, "optical_permittivity_zz": 4.642, "gap_ev": {"r2scan": 2.542, "hse06": 3.268, "dielectric_dependent_pbe0": 3.726, "dielectric_dependent_pbe0_with_vibrations": 3.606}, "cations": {"Al": {"anions_around": 4.0, "median_bond_angstrom": 1.855}, "Dy": {"anions_around": 5.718, "median_bond_angstrom": 2.3}}, "largest_force_left_ev_angstrom": 0.042, "structure_from_learned_potential": {"lattice_angstrom": [[11.478, 0.0, 0.0], [0.0, 11.478, 0.0], [0.0, 0.0, 11.478]], "sites_fractional": [["Dy", 0.3976, 0.4959, 0.7978], ["Dy", 0.7964, 0.8988, 0.9894], ["O", 0.29, 0.3221, 0.8055], ["Al", 0.4996, 0.2072, 0.191], ["Dy", 0.685, 0.195, 0.0091], ["O", 0.5743, 0.8041, 0.2453], ["Dy", 0.6527, 0.1948, 0.4979], ["Dy", 0.6719, 0.6709, 0.8081], ["O", 0.036, 0.3879, 0.6425], ["O", 0.6999, 0.0427, 0.8848], ["Dy", 0.9845, 0.8186, 0.7797], ["N", 0.0774, 0.8755, 0.407], ["Dy", 0.787, 0.7382, 0.2466], ["Dy", 0.0176, 0.0707, 0.0348], ["N", 0.3581, 0.4476, 0.0026], ["O", 0.1699, 0.9497, 0.066], ["O", 0.3457, 0.085, 0.9485], ["Dy", 0.2398, 0.6985, 0.65], ["O", 0.4327, 0.9595, 0.7745], ["N", 0.3322, 0.8074, 0.5025], ["Dy", 0.0019, 0.7065, 0.4724], ["Dy", 0.4067, 0.1675, 0.7579], ["Dy", 0.6058, 0.9877, 0.2975], ["N", 0.0246, 0.3339, 0.3705], ["O", 0.5374, 0.1788, 0.3396], ["N", 0.5777, 0.3371, 0.1326], ["N", 0.2661, 0.047, 0.355], ["O", 0.3446, 0.2131, 0.1693], ["Dy", 0.3338, 0.9985, 0.1519], ["O", 0.0965, 0.7494, 0.9655], ["Dy", 0.842, 0.0743, 0.743], ["N", 0.8516, 0.7219, 0.8931], ["Al", 0.9642, 0.6674, 0.9926], ["O", 0.0296, 0.1272, 0.2175], ["Al", 0.5154, 0.4056, 0.9976], ["Dy", 0.656, 0.3601, 0.7522], ["Dy", 0.1949, 0.5672, 0.9677], ["Dy", 0.748, 0.8618, 0.5212], ["O", 0.5488, 0.5091, 0.6742], ["Dy", 0.3243, 0.4513, 0.1988], ["O", 0.2898, 0.8216, 0.2548], ["N", 0.9968, 0.5166, 0.9492], ["Dy", 0.6486, 0.4616, 0.272], ["Dy", 0.9574, 0.5184, 0.7594], ["Dy", 0.9447, 0.988, 0.3137], ["Dy", 0.441, 0.7156, 0.3455], ["O", 0.9987, 0.1337, 0.6421], ["O", 0.833, 0.1278, 0.1003], ["O", 0.2959, 0.5165, 0.6119], ["O", 0.9359, 0.9757, 0.8838], ["O", 0.8418, 0.1367, 0.4082], ["N", 0.8153, 0.6887, 0.4313], ["N", 0.5902, 0.5353, 0.9278], ["N", 0.7336, 0.3806, 0.4423], ["O", 0.6916, 0.6062, 0.1502], ["O", 0.9264, 0.8913, 0.1428], ["Dy", 0.3738, 0.1645, 0.4692], ["Dy", 0.1293, 0.0045, 0.5822], ["O", 0.156, 0.3578, 0.1431], ["O", 0.6298, 0.8072, 0.9515], ["Dy", 0.1174, 0.7855, 0.1653], ["O", 0.7788, 0.5233, 0.7135], ["N", 0.2574, 0.1342, 0.6322], ["N", 0.3079, 0.3496, 0.3964], ["Dy", 0.5246, 0.6845, 0.065], ["Dy", 0.2654, 0.2615, 0.9924], ["Dy", 0.7029, 0.5601, 0.5337], ["O", 0.45, 0.5862, 0.2113], ["O", 0.5464, 0.5647, 0.4208], ["Dy", 0.4469, 0.4333, 0.5235], ["O", 0.3997, 0.8462, 0.0293], ["O", 0.0989, 0.5811, 0.3806], ["O", 0.9476, 0.6617, 0.1496], ["O", 0.0977, 0.1957, 0.919], ["N", 0.3049, 0.6703, 0.8285], ["O", 0.8409, 0.4187, 0.1821], ["O", 0.1898, 0.5993, 0.1519], ["Dy", 0.9079, 0.2861, 0.5256], ["Dy", 0.1294, 0.2443, 0.7376], ["O", 0.8824, 0.9106, 0.6464], ["N", 0.5036, 0.2599, 0.6073], ["Dy", 0.5206, 0.9705, 0.9448], ["N", 0.5939, 0.9882, 0.5015], ["Dy", 0.4808, 0.8799, 0.6129], ["O", 0.766, 0.2249, 0.6585], ["Dy", 0.1564, 0.4363, 0.4863], ["Dy", 0.7874, 0.4861, 0.0131], ["Dy", 0.1751, 0.2251, 0.2869], ["Al", 0.2438, 0.8896, 0.3873], ["N", 0.5469, 0.0678, 0.1202], ["O", 0.5285, 0.2896, 0.8846], ["O", 0.0408, 0.6642, 0.6603], ["O", 0.16, 0.8771, 0.7256], ["Dy", 0.8759, 0.2486, 0.2548], ["O", 0.7736, 0.3311, 0.907], ["O", 0.7737, 0.9117, 0.3331], ["Dy", 0.264, 0.8699, 0.8956], ["Dy", 0.0296, 0.4888, 0.2172], ["O", 0.6329, 0.7554, 0.634]]}, "structure_after_r2scan": {"lattice_angstrom": [[11.57, 0.201, 0.162], [0.201, 11.397, 0.096], [0.162, 0.096, 11.413]], "sites_fractional": [["Dy", 0.3987, 0.4944, 0.7957], ["Dy", 0.7979, 0.8935, 0.9871], ["O", 0.2826, 0.3312, 0.8129], ["Al", 0.4954, 0.2033, 0.1914], ["Dy", 0.6867, 0.1922, 0.0155], ["O", 0.5782, 0.8034, 0.2448], ["Dy", 0.6518, 0.1925, 0.4979], ["Dy", 0.6753, 0.6706, 0.8055], ["O", 0.0299, 0.3907, 0.6457], ["O", 0.704, 0.0427, 0.888], ["Dy", 0.9917, 0.8224, 0.7777], ["N", 0.074, 0.8524, 0.3708], ["Dy", 0.788, 0.7356, 0.2468], ["Dy", 0.0142, 0.0677, 0.0364], ["N", 0.3596, 0.4496, 0.0059], ["O", 0.1723, 0.9481, 0.0597], ["O", 0.3506, 0.0895, 0.9516], ["Dy", 0.2395, 0.6999, 0.646], ["O", 0.4299, 0.9605, 0.772], ["N", 0.3293, 0.807, 0.4995], ["Dy", 0.0025, 0.7014, 0.4673], ["Dy", 0.4032, 0.1744, 0.7597], ["Dy", 0.6065, 0.985, 0.2958], ["N", 0.0235, 0.3322, 0.3758], ["O", 0.5335, 0.1742, 0.3398], ["N", 0.5724, 0.3343, 0.1347], ["N", 0.236, 0.0501, 0.3975], ["O", 0.3412, 0.2003, 0.1768], ["Dy", 0.3366, 0.9956, 0.137], ["O", 0.0954, 0.7492, 0.9598], ["Dy", 0.8413, 0.0725, 0.7414], ["N", 0.8571, 0.7161, 0.8871], ["Al", 0.9684, 0.666, 0.9914], ["O", 0.031, 0.1284, 0.2168], ["Al", 0.5158, 0.407, 0.9986], ["Dy", 0.6583, 0.3617, 0.7568], ["Dy", 0.1968, 0.5669, 0.9648], ["Dy", 0.747, 0.8604, 0.5216], ["O", 0.5489, 0.5057, 0.6701], ["Dy", 0.321, 0.4579, 0.2021], ["O", 0.2965, 0.8339, 0.2514], ["N", 0.0022, 0.5134, 0.9478], ["Dy", 0.6418, 0.4629, 0.2666], ["Dy", 0.9564, 0.5291, 0.7583], ["Dy", 0.9422, 0.9874, 0.3103], ["Dy", 0.4423, 0.7189, 0.3427], ["O", 0.9999, 0.14, 0.6519], ["O", 0.8291, 0.1317, 0.1163], ["O", 0.2943, 0.5145, 0.6125], ["O", 0.9362, 0.9768, 0.8839], ["O", 0.8467, 0.1317, 0.421], ["N", 0.8166, 0.684, 0.4315], ["N", 0.5936, 0.5347, 0.9268], ["N", 0.7315, 0.3751, 0.4337], ["O", 0.6944, 0.6066, 0.1463], ["O", 0.9278, 0.8951, 0.1362], ["Dy", 0.374, 0.1696, 0.4698], ["Dy", 0.1441, 0.023, 0.5825], ["O", 0.16, 0.361, 0.1486], ["O", 0.6344, 0.8064, 0.9461], ["Dy", 0.1165, 0.788, 0.1675], ["O", 0.7801, 0.5208, 0.7095], ["N", 0.2565, 0.1508, 0.642], ["N", 0.3097, 0.3502, 0.3969], ["Dy", 0.5293, 0.6841, 0.0622], ["Dy", 0.2647, 0.265, 0.0001], ["Dy", 0.7013, 0.555, 0.5294], ["O", 0.4529, 0.5848, 0.2117], ["O", 0.5484, 0.5675, 0.4187], ["Dy", 0.4463, 0.4355, 0.5213], ["O", 0.4059, 0.8471, 0.022], ["O", 0.1019, 0.5716, 0.379], ["O", 0.9481, 0.6625, 0.1484], ["O", 0.1022, 0.197, 0.932], ["N", 0.3083, 0.6725, 0.8241], ["O", 0.8443, 0.42, 0.1811], ["O", 0.1901, 0.6026, 0.1492], ["Dy", 0.9068, 0.2853, 0.5331], ["Dy", 0.1237, 0.252, 0.7516], ["O", 0.8747, 0.9077, 0.6488], ["N", 0.4982, 0.2595, 0.6045], ["Dy", 0.5254, 0.9728, 0.9372], ["N", 0.5892, 0.9843, 0.5], ["Dy", 0.4765, 0.8761, 0.6101], ["O", 0.7585, 0.2233, 0.6576], ["Dy", 0.1564, 0.4309, 0.4922], ["Dy", 0.7954, 0.4839, 0.0105], ["Dy", 0.1694, 0.2206, 0.2925], ["Al", 0.2345, 0.8872, 0.3861], ["N", 0.547, 0.0648, 0.1163], ["O", 0.5276, 0.2934, 0.884], ["O", 0.0455, 0.6685, 0.6562], ["O", 0.1644, 0.8802, 0.7215], ["Dy", 0.8727, 0.2512, 0.2649], ["O", 0.7749, 0.3277, 0.9091], ["O", 0.7736, 0.9104, 0.3301], ["Dy", 0.2687, 0.8681, 0.8884], ["Dy", 0.0284, 0.4869, 0.2191], ["O", 0.63, 0.753, 0.6318]]}, "run_times": ["r²SCAN and HSE06 on the channel's crystal in our DFT code (4 atoms): 11 s on 16 vCPUs (Intel Xeon).", "melt, quench and vibrations of the glass with PET-MAD, 6 runs (99 atoms): 1,153 to 1,555 s each on 4 vCPUs (AMD EPYC).", "r²SCAN relaxation of the glass in our DFT code, 6 runs (99 atoms): 160 to 822 s each on 16 vCPUs (Intel Xeon).", "levels of the glass in our DFT code, once with HSE06 and twice with dielectric-dependent PBE0, 6 runs (99 atoms): 350 to 639 s each on 16 vCPUs (Intel Xeon).", "melt and quench of the insulator on the channel with PET-MAD, 10 runs (284 atoms): 993 to 1,616 s each on 16 vCPUs (AMD EPYC, Intel Xeon).", "r²SCAN relaxation of the stack in our DFT code, 10 runs (374 atoms): 540 to 2,486 s each on 16 vCPUs (Intel Xeon)."]}